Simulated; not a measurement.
{"material": "amorphous Al₃O₃N", "defect": "N in place of O", "method": "These results are calculated by density functional theory, in the hybrid HSE06 unless a key names another functional. The film is modelled by 6 periodic cells, with no surface, which were chosen from 12 for a low energy and a wide gap. First the learned potential PET-MAD-S 1.6 quenched them from the melt at about 60 K/ps, with springs to keep hot anions from pairing. r²SCAN then aged each by keeping whichever of over 100 local disturbances lowered it, and r²SCAN+rVV10 relaxed it to zero stress. Plain r²SCAN then relaxed its atoms once more. Each site is a random O atom of a cell. The film only relaxes about the defect, and isn't melted or annealed with it, so an impurity that was there during growth may be bonded otherwise. Our plane-wave PAW DFT code relaxed each charge at fixed volume and spin, first in r²SCAN (500 eV) from distorted starts and from the neighbouring charges' structures, and then in HSE06 (450 eV) from the best of those, at the k-point (¼, ¼, ¼), with Γ too for the band edges. Spin–orbit coupling and zero-point motion are left out. Charged cells have Kumagai and Oba's correction, and vertical levels that of Gake et al., both in our own code, with the film's dielectric constants from perturbation theory in r²SCAN, at Γ in one to three of its cells.", "known_error": "In our tests, mostly on vacancies, H and main-group guests in oxides and nitrides, a site's thermodynamic level in HSE06 moved by 0.05 eV in VASP at the same structures (root mean square), by 0.2 in a cell four times as large, and by 0.2 with 60% more starts, which moved a mean of six sites by 0.1. Most hardly moved, and a few by 1 eV or more. Those starts moved HSE06's vertical levels by 0.4 eV, and formation energies in both HSE06 and r²SCAN by 0.2, apart from two sites in Si₃N₄. Where we compared them, HSE06's gaps of such cells lay from about 1.5 eV under measured ones (SiO₂ and AlN) to about 1 over (Nb₂O₅), so whether a level near an edge is in a real film's gap isn't settled.", "check_against_measurements": "We found no measured level of an identified defect in an amorphous nitride. In HSE06, eleven vertical levels in amorphous oxides were 0.9 eV from measured absorption, photoemission and detrapping energies (root mean square), which misses our bar of 0.6, though an absorption also has the attraction that these leave out. The error in a change was 1.2 eV, against 2.1 for predicting none. HSE06's thermodynamic levels in two silicate glasses failed against redox potentials in melts: under 80% of pairs were in order, and changes were worse than predicting none. A melt compensates each charge and these cells don't, and the errors follow the defect's charge, by about 1 eV for each unit.", "definitions": "A level is the Fermi level at which two relaxed charges are equal in energy, whatever barrier lies between them. A vertical level keeps the atoms of its first charge, and has no attraction between electron and hole. Each method's edges are its own highest filled and lowest empty levels of the same cell with nothing added. They can be tail states, and they and the film's own traps can lie on the miscoordinated atoms that a fast quench leaves. U is the level at which a charge gains an electron less that at which it loses one. It is given only at sites where every carrier is on or beside the defect, so its mean needn't be the difference of the mean levels. A carrier counts as spread if under about half of it lies in a sphere of 15 atoms' volume. So small a cell can't hold a shallow, hydrogen-like state. A state with no unpaired electron is spin-restricted. Each method has its own state of each charge, which is the lowest that it found, except that one with a spread carrier has to be 0.7 eV lower to count, and one with a carrier trapped elsewhere 0.5 eV. Charges that weren't tried can be lower, as the film itself can trap further carriers. A bond is any contact within 0.45 Å of the covalent radii's sum that no third atom bridges at over 80°. Formation energies have the Fermi level at the method's own valence edge, and exchange atoms with N₂ molecules and O₂ molecules. They leave out what the glass itself gained, where undoing the defect shows a gain. An atom's spin or share is that in its Voronoi cell.", "charges_tried": ["+1", "0", "−1"], "site": "4 of 6", "place_angstrom": [1.08, 3.29, 9.18], "bonds_of_the_O_that_was_there_in_r2scan": "Al at 1.79, Al at 1.82, Al at 1.89 Å", "the_host_cells_atoms_by_number_of_bonds_in_r2scan": {"Al": {"4": 29, "5": 16, "6": 3}, "N": {"4": 16}, "O": {"2": 1, "3": 42, "4": 5}}, "structure_before_relaxing_made_from_the_r2scan_host": {"lattice_angstrom": [[10.867, 0.032, 0.323], [0.03, 10.801, -0.168], [0.323, -0.176, 10.201]], "positions_angstrom": {"Al1": [8.42, 8.91, 3.01], "Al2": [0.63, 2.0, 0.18], "Al3": [10.52, 3.15, 3.04], "Al4": [3.74, 2.81, 6.39], "Al5": [0.48, 2.15, 5.44], "Al6": [8.41, 2.18, 0.56], "Al7": [3.02, 9.29, 7.43], "Al8": [0.79, 8.42, 1.9], "Al9": [9.64, 0.37, 3.91], "Al10": [4.62, 0.62, 4.37], "Al11": [5.89, 6.24, 8.7], "Al12": [7.12, 0.66, 9.19], "Al13": [9.98, 8.2, 4.77], "Al14": [3.56, 6.54, 3.0], "Al15": [8.2, 8.59, 8.22], "Al16": [5.69, 3.24, 8.76], "Al17": [5.46, 9.63, 2.67], "Al18": [10.38, 7.27, 10.14], "Al19": [1.35, 10.23, -0.14], "Al20": [2.68, 3.59, 2.05], "Al21": [4.5, 5.79, 6.05], "Al22": [10.77, 0.24, 8.13], "Al23": [1.92, 7.55, 5.52], "Al24": [1.2, 6.35, 7.61], "Al25": [5.73, 9.75, 7.4], "Al26": [9.29, 10.25, 0.43], "Al27": [5.04, 4.09, 3.75], "Al28": [6.62, 2.37, 5.86], "Al29": [2.7, 4.02, 9.02], "Al30": [7.94, 3.29, 3.18], "Al31": [1.66, 10.26, 5.07], "Al32": [8.18, 10.51, 6.19], "Al33": [10.55, 4.17, 10.3], "Al34": [7.48, 7.21, 5.86], "Al35": [1.64, 0.78, 2.92], "Al36": [6.42, 7.04, 2.78], "Al37": [2.02, 4.36, 4.89], "Al38": [6.06, 8.9, 0.35], "Al39": [4.64, 8.32, 5.11], "Al40": [8.88, 5.59, 8.17], "Al41": [1.63, 6.01, 0.58], "Al42": [3.98, 1.18, 9.07], "Al43": [7.18, 4.75, 0.64], "Al44": [5.55, 2.03, 1.54], "Al45": [8.78, 2.62, 7.37], "Al46": [3.51, 8.38, 0.39], "Al47": [9.34, 6.14, 2.41], "Al48": [10.34, 5.14, 5.7], "N49": [0.23, 3.69, 4.44], "N50": [5.63, 1.62, 9.89], "N51": [10.05, 7.76, 2.96], "N52": [3.91, 2.9, 8.22], "N53": [7.1, 3.12, 1.54], "N54": [10.97, 0.22, 9.98], "N55": [10.61, 5.93, 0.98], "N56": [6.92, 8.76, 1.93], "N57": [2.43, 7.35, 1.59], "N58": [1.17, 5.76, 5.88], "N59": [7.54, 6.77, 7.94], "N60": [4.01, 4.24, 5.27], "N61": [8.91, 9.77, 4.66], "N62": [9.94, 2.92, 1.15], "N63": [0.44, 0.64, 4.34], "N64": [1.34, 2.36, 2.03], "O65": [7.81, 0.49, 0.48], "O66": [2.09, 2.67, 5.9], "O67": [2.11, 5.72, 8.95], "O68": [8.9, 4.61, 9.66], "O69": [4.2, 10.71, 7.72], "O70": [7.63, 6.11, 1.67], "O71": [6.78, 3.27, 7.34], "O72": [4.57, 9.62, 1.08], "O73": [3.02, 9.17, 5.45], "O74": [9.3, 10.03, 7.61], "O75": [10.4, 6.51, 8.54], "O76": [9.11, 2.01, 3.49], "O77": [2.49, 4.97, 3.18], "O78": [5.52, 0.72, 2.81], "O79": [7.65, 7.43, 4.01], "O80": [5.82, 6.76, 5.47], "O81": [5.45, 9.88, 4.54], "O82": [2.95, 9.04, 9.32], "O83": [6.18, 4.7, 9.68], "O84": [9.08, 8.48, 9.84], "O85": [6.74, 9.51, 9.01], "O86": [9.31, 4.34, 6.97], "O87": [0.32, 8.61, 0.16], "O88": [7.3, 8.9, 6.58], "O89": [1.45, 10.5, 6.86], "O90": [1.86, 7.89, 7.26], "O91": [5.19, 5.62, 2.85], "O92": [9.16, 4.6, 3.26], "O93": [9.42, 10.27, 2.18], "O94": [5.35, 7.35, 9.99], "O95": [3.42, 6.83, 4.88], "O96": [2.98, 11.21, 3.88], "O97": [8.21, 1.59, 5.94], "O98": [1.47, 10.12, 1.73], "O99": [6.74, 0.4, 7.42], "O100": [2.67, 4.52, 0.56], "O101": [4.75, 7.98, 3.2], "O102": [4.67, 8.42, 7.0], "O103": [4.6, 5.6, 7.75], "O104": [4.98, 1.72, 5.66], "O105": [6.62, 3.4, 4.35], "O106": [4.33, 3.03, 2.46], "O107": [2.53, 0.9, 10.01], "O108": [0.8, 8.6, 4.63], "O109": [8.37, 2.02, 8.99], "O110": [9.38, 6.77, 5.74], "O111": [10.42, 1.8, 7.26], "N112": [1.08, 3.29, 9.18]}}, "gap_in_hse06_ev": 4.61, "gap_in_r2scan_ev": 3.72, "levels": [{"charges": "+1/0", "above_valence_edge_in_hse06_ev": 1.23, "below_conduction_edge_in_hse06_ev": 3.37, "above_valence_edge_in_r2scan_ev": 0.45}, {"charges": "0/−1", "above_valence_edge_in_hse06_ev": 1.85, "below_conduction_edge_in_hse06_ev": 2.75, "above_valence_edge_in_r2scan_ev": 1.24}], "vertical_levels": [{"from_charge": "0", "to_charge": "−1", "above_valence_edge_in_hse06_ev": 3.11, "below_conduction_edge_in_hse06_ev": 1.5}, {"from_charge": "−1", "to_charge": "0", "above_valence_edge_in_hse06_ev": 0.74, "below_conduction_edge_in_hse06_ev": 3.87}], "u_by_charge_in_hse06_ev": {"0": 0.62}, "states_in_hse06": [{"charge": "+1", "unpaired_electrons": 0, "carriers": "on or beside the defect", "lowest_of_the_charges_tried_at_fermi_levels": "below 1.23 eV", "formation_energy_in_hse06_ev": 4.11, "formation_energy_in_r2scan_ev": 4.82, "correction_included_in_hse06_ev": 0.21, "bonds_of_the_added_N": "O at 1.60, Al at 1.91, Al at 1.95, Al at 1.99 Å", "new_bonds_between_anions": ["O67–N112 at 1.60 Å"], "other_minima": [{"uncorrected_energy_over_this_in_hse06_ev": 0.16, "unpaired_electrons": 0}, {"uncorrected_energy_over_this_in_hse06_ev": 0.43, "unpaired_electrons": 2}], "unpaired_electrons_tried_in_either_method": [0, 2], "starts": {"HSE06": 3, "r²SCAN": 13}, "largest_force_ev_per_angstrom": 0.017, "relaxed_positions_of_atoms_that_moved_over_0.15_angstrom": {"Al2": [0.69, 1.83, 0.34], "Al6": [8.55, 2.23, 0.44], "Al16": [5.84, 3.11, 8.73], "Al24": [1.12, 6.22, 7.53], "Al29": [3.21, 4.41, 8.84], "Al33": [10.63, 4.39, 10.11], "Al41": [1.59, 5.99, 0.77], "N62": [10.17, 3.03, 0.83], "O67": [2.01, 5.95, 9.14], "O76": [9.2, 2.01, 3.29], "O103": [4.36, 5.59, 7.87], "N112": [1.34, 4.6, 8.59]}}, {"charge": "0", "unpaired_electrons": 1, "carriers": "on or beside the defect", "lowest_of_the_charges_tried_at_fermi_levels": "above 1.23 eV and below 1.85 eV", "formation_energy_in_hse06_ev": 5.35, "formation_energy_in_r2scan_ev": 5.26, "bonds_of_the_added_N": "Al at 1.88, Al at 1.90, Al at 1.97 Å", "atoms_with_most_spin": [{"atom": "N112", "spin": 0.85}], "unpaired_electrons_tried_in_either_method": [1], "starts": {"HSE06": 1, "r²SCAN": 13}, "largest_force_ev_per_angstrom": 0.007, "relaxed_positions_of_atoms_that_moved_over_0.15_angstrom": {"Al29": [2.82, 4.13, 8.95]}}, {"charge": "−1", "unpaired_electrons": 0, "lowest_of_the_charges_tried_at_fermi_levels": "above 1.85 eV", "formation_energy_in_hse06_ev": 7.2, "formation_energy_in_r2scan_ev": 6.5, "correction_included_in_hse06_ev": 0.22, "bonds_of_the_added_N": "Al at 1.77, Al at 1.80, Al at 1.86 Å", "unpaired_electrons_tried_in_either_method": [0], "starts": {"HSE06": 1, "r²SCAN": 9}, "largest_force_ev_per_angstrom": 0.015}]}